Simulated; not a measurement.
{"material": "amorphous Ge₂₅Te₄₆Se₂₉", "family": "infrared chalcogenide glasses", "design": {"base": "Te", "second": "Se", "second_percent": 29, "third": "Ge", "third_percent": 25, "fourth": null, "fourth_percent": 0}, "nominal_atomic_percent": {"Ge": 25.0, "Se": 29.0, "Te": 46.0}, "method": "One cell of this glass, which learned potentials quenched from the melt and DFT then relaxed. One cell's values scatter about the glass's. The melts were cooled under a load, which was chosen to bring six trial glasses near their measured densities. So fast a quench leaves more disorder than a real glass has, and the composition may really crystallise or unmix. VASP then calculated the cells in r²SCAN+rVV10 at one k-point, without spin. A cell counts as relaxed if no force is over 0.15 eV/Å. A learned potential proposes how the ions follow a strain or a field, and directions in which it slides are pinned. That can leave one cell's modulus a fifth too high. The moduli are Voigt's averages, an upper bound. Neighbours are counted within 0.4 Å of the sum of their covalent radii but not across four-membered rings, and their means are over the atoms. The mean bond length averages each kind of bond's median. The formation energy is from the elements' crystals and molecules, whose runs had their own cutoff and k-meshes, with no correction. The electrons' responses are plain r²SCAN's. The spectrum is of independent electrons on a finer mesh, with the empty bands raised by HSE06's shift. Tauc's line is fitted where α is 100,000 to 400,000 per cm. The index is at 1550 nm, from that spectrum alone. The index leaves out the defects' absorption, below the Tauc gap or under 0.25 eV in r²SCAN. A nearly gapless cell's index can be a fifth from the others'.", "check_against_measurements": {"summary": "Against measurements on chalcogenide films and glasses, this method's mean error, and its root-mean-square error in a change, were: density 3% low and 4% (32 cases, and 1 with no value); Young's modulus 14% low and 20% (32 cases); index 7% high and 11% (18 cases); dielectric constant κ 4% high and 24% (8 cases, and 2 with no value); Tauc gap 22% low and 29% (27 cases). Over amorphous materials of all sorts, they were 1% high and 2% for 50 bond lengths, and 1% high and 13% for 53 coordination numbers. Between like materials the Tauc gap did no better than predicting no change. There were too few cases to judge dielectric constant κ. No formation energy or thermal conductivity was compared.", "properties": {"density": {"bar": "met", "least_change_taken_as_resolved": "10%"}, "Young's modulus": {"bar": "missed, with an error in a change of 20%, against a bar of 13% and 44% for predicting no change", "least_change_taken_as_resolved": "22%"}, "refractive index": {"bar": "missed, with an error in a change of 11%, against a bar of 3.5% and 22% for predicting no change", "least_change_taken_as_resolved": "13%"}, "mean bond length": {"bar": "missed, with an error in a change of 2.7% among films, against a bar of 2% and 22% for predicting no change", "least_change_taken_as_resolved": "4%"}, "mean coordination number": {"bar": "missed, with an error in a change of 13% (15% among films), against a bar of 10% and 69% for predicting no change", "least_change_taken_as_resolved": "17%"}}, "failed": {"Tauc gap, between like materials": "an error in a change of 29%, against a bar of 9% and 24% for predicting no change"}}, "atoms_in_the_cell": {"Ge": 25, "Se": 29, "Te": 46}, "density_g_per_cm3": 4.837, "youngs_modulus_gpa": 18.99, "mean_coordination": 2.56, "mean_bond_length_angstrom": 2.556, "formation_energy_ev_per_atom": -0.041, "refractive_index": 3.383, "bulk_modulus_gpa": 13.445, "shear_modulus_gpa": 7.508, "hse06_gap_between_levels_at_gamma_ev": 1.23, "failures": ["It gave no response to a field. The electrons didn't reach self-consistency."], "structure_from_the_learned_potential": {"cubic_cell_side_angstrom": 14.935, "positions_angstrom": {"Ge": [[10.327, 5.934, 14.532], [4.319, 11.088, 1.649], [5.271, 8.422, 3.461], [13.077, 4.959, 2.175], [5.328, 3.269, 1.735], [0.244, 0.5, 1.203], [1.348, 0.282, 12.647], [7.83, 14.896, 11.932], [5.171, 14.545, 1.498], [6.89, 10.279, 7.793], [11.921, 14.876, 1.354], [4.027, 5.362, 4.618], [2.039, 14.515, 9.227], [11.418, 6.362, 4.983], [10.937, 11.393, 0.168], [0.357, 3.293, 11.265], [1.849, 4.355, 1.82], [13.013, 4.799, 5.873], [13.507, 8.23, 6.989], [13.202, 6.329, 11.979], [14.195, 12.065, 0.631], [9.761, 3.722, 6.868], [8.296, 2.17, 9.056], [8.894, 11.988, 9.94], [8.604, 1.683, 2.013]], "Se": [[4.806, 1.508, 0.194], [1.607, 14.067, 14.671], [5.081, 8.914, 1.146], [8.525, 14.098, 14.04], [8.589, 1.658, 6.765], [12.055, 3.254, 7.375], [4.664, 10.538, 8.545], [1.801, 2.585, 13.003], [9.52, 13.114, 7.953], [7.633, 3.829, 1.587], [12.614, 7.12, 3.051], [5.942, 6.188, 3.486], [13.695, 3.52, 3.97], [1.896, 5.836, 3.661], [13.4, 1.637, 0.243], [14.69, 6.145, 6.85], [12.257, 13.232, 14.264], [10.127, 14.362, 4.824], [1.242, 5.048, 10.032], [9.164, 12.109, 1.586], [14.868, 5.055, 0.572], [12.539, 10.323, 1.536], [11.169, 8.161, 6.451], [14.19, 13.805, 2.61], [6.081, 1.519, 9.556], [10.985, 4.194, 1.145], [8.727, 4.513, 8.896], [3.172, 14.402, 11.295], [8.479, 9.723, 9.47]], "Te": [[11.064, 12.023, 11.303], [7.388, 8.151, 6.372], [4.532, 4.274, 8.487], [1.76, 1.859, 2.818], [12.814, 3.745, 11.93], [0.016, 9.653, 13.327], [7.594, 9.706, 4.083], [13.292, 9.363, 9.335], [5.293, 12.585, 14.742], [4.633, 8.194, 9.749], [9.541, 4.786, 12.322], [2.247, 10.959, 12.162], [9.187, 5.151, 4.766], [9.797, 1.287, 14.633], [9.921, 0.922, 10.672], [13.944, 14.74, 11.553], [1.71, 10.922, 2.065], [9.993, 10.134, 13.02], [9.455, 8.153, 2.671], [6.668, 12.819, 10.946], [14.732, 9.766, 5.292], [6.151, 1.94, 12.062], [4.278, 9.175, 12.383], [1.182, 8.631, 0.703], [11.635, 7.353, 10.153], [8.281, 7.502, 0.158], [0.812, 6.908, 11.807], [7.427, 12.563, 6.594], [7.632, 6.778, 11.848], [7.163, 14.764, 3.117], [14.931, 1.346, 9.417], [2.292, 2.953, 7.202], [4.778, 2.884, 4.317], [3.69, 6.631, 6.915], [3.348, 8.981, 5.05], [13.116, 11.89, 5.994], [3.316, 0.4, 7.095], [5.27, 5.384, 11.167], [3.28, 14.171, 3.281], [0.387, 13.569, 6.166], [4.973, 12.018, 4.025], [10.672, 1.664, 3.684], [3.907, 4.962, 0.346], [12.517, 7.316, 14.297], [1.121, 12.234, 8.509], [10.97, 12.339, 3.487]]}}, "structure_relaxed_by_dft": {"cubic_cell_side_angstrom": 15.073, "positions_angstrom": {"Ge": [[10.566, 6.071, 14.766], [4.135, 11.097, 1.754], [5.316, 8.352, 3.252], [13.305, 5.011, 2.176], [5.35, 3.263, 1.792], [0.265, 0.42, 1.239], [1.4, 0.307, 12.812], [7.849, 15.025, 12.136], [5.212, 14.655, 1.693], [6.861, 10.419, 7.759], [12.044, 14.896, 1.454], [4.18, 5.438, 4.781], [2.127, 14.608, 9.386], [11.561, 6.424, 4.973], [10.918, 11.506, 0.172], [0.399, 3.306, 11.326], [1.882, 4.447, 2.08], [13.212, 4.929, 5.894], [13.597, 8.398, 7.001], [13.279, 6.356, 11.902], [14.22, 12.15, 0.404], [9.994, 3.752, 7.004], [8.462, 2.223, 9.23], [8.854, 12.136, 10.023], [8.67, 1.673, 2.153]], "Se": [[4.922, 1.438, 0.289], [1.667, 14.185, 14.794], [4.992, 8.975, 1.012], [8.537, 14.184, 14.243], [8.827, 1.672, 6.94], [12.325, 3.341, 7.403], [4.598, 10.586, 8.398], [1.812, 2.624, 13.118], [9.466, 13.265, 8.025], [7.678, 3.807, 1.72], [12.682, 7.17, 2.985], [6.083, 6.169, 3.511], [13.975, 3.635, 4.015], [2.175, 6.248, 3.768], [13.513, 1.541, 0.299], [14.802, 6.323, 6.961], [12.152, 13.39, 14.385], [10.318, 14.49, 4.903], [1.289, 5.021, 10.026], [9.235, 12.215, 1.715], [0.038, 5.125, 0.647], [12.625, 10.387, 1.363], [11.289, 8.287, 6.362], [14.316, 13.754, 2.506], [6.194, 1.682, 9.762], [11.24, 4.231, 1.134], [9.033, 4.542, 9.061], [3.258, 14.593, 11.461], [8.385, 9.884, 9.494]], "Te": [[11.003, 12.058, 11.424], [7.43, 8.351, 6.265], [4.708, 4.324, 8.688], [1.903, 1.749, 2.801], [12.982, 3.76, 11.957], [15.007, 9.842, 13.087], [7.461, 9.839, 3.949], [13.139, 9.505, 9.342], [5.461, 12.603, 0.122], [4.727, 8.328, 9.816], [9.629, 4.793, 12.705], [2.184, 11.237, 12.031], [9.349, 5.137, 4.895], [9.835, 1.206, 14.9], [9.965, 0.856, 10.871], [14.185, 14.858, 11.685], [1.51, 10.885, 1.864], [9.854, 10.217, 13.219], [9.556, 8.305, 2.808], [6.66, 12.981, 11.102], [14.786, 9.923, 5.272], [6.272, 2.01, 12.288], [4.294, 9.577, 12.313], [1.158, 8.735, 0.238], [11.644, 7.372, 10.114], [8.541, 7.765, 0.203], [0.731, 7.005, 11.633], [7.381, 12.729, 6.641], [7.973, 6.905, 12.003], [7.179, 14.987, 3.335], [0.078, 1.307, 9.501], [2.402, 2.848, 7.459], [4.725, 2.911, 4.372], [3.846, 6.528, 7.188], [3.292, 8.855, 4.761], [13.279, 12.108, 6.066], [3.444, 0.329, 7.286], [5.582, 5.577, 11.235], [3.234, 14.247, 3.344], [0.44, 13.73, 6.295], [4.392, 11.663, 4.349], [10.779, 1.706, 3.77], [3.9, 4.912, 0.408], [12.725, 7.425, 14.233], [1.176, 12.341, 8.633], [11.116, 12.477, 3.542]]}}, "run_times": ["melt and quench on a learned NEP in LAMMPS, and an anneal on PET-MAD-S 1.6, 6 runs (100 atoms): 922 to 1,188 s each on 4 vCPUs (AMD EPYC).", "r²SCAN+rVV10 relaxation in VASP, 6 runs (100 atoms): 862 to 1,961 s each on 16 vCPUs (AMD EPYC, Intel Xeon).", "r²SCAN response to a field in VASP, with no result, 3 runs: 113 to 6,733 s each on 16 vCPUs (AMD EPYC, Intel Xeon).", "r²SCAN+rVV10 elastic constants in VASP, 6 runs (100 atoms): 1,119 to 1,627 s each on 16 vCPUs (AMD EPYC).", "HSE06 levels in VASP, 4 runs (100 atoms): 177 to 321 s each on 16 vCPUs (AMD EPYC, Intel Xeon).", "r²SCAN optical spectrum in VASP, 4 runs (100 atoms): 765 to 934 s each on 16 vCPUs (AMD EPYC).", "r²SCAN response to a field in VASP (100 atoms): 4,344 s on 16 vCPUs (AMD EPYC).", "r²SCAN+rVV10 force constants in VASP (100 atoms): 849 s on 16 vCPUs (AMD EPYC)."]}